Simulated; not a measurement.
{"conductor": "TiC (rock salt)", "boundary": "Σ3 (110)/(114)[1-10] asymmetric tilt boundary", "disorientation_deg": 60.0, "series": ["The resistance of grain boundaries in TiC (rock salt): the misorientation of the (111) twin, on other planes through [1-10]", "The resistance of the Σ3 (110)/(114)[1-10] asymmetric tilt boundary in cubic conductors"], "method": "Landauer transmission at zero bias between two semi-infinite perfect crystals, from plane-wave PAW DFT in our DFT code, in r²SCAN, PBEsol and LAK (the meta-GGA of Lebeda, Aschebrock and Kümmel), all on one structure. The junction's potential comes from a slab of 292 atoms, with about 25 Å or more of each crystal, k-points that span 57 Å or more, Fermi–Dirac occupations at 300 K and no search for lower electronic states. Each crystal's potential comes from a bulk run of its own. The plane waves fade out smoothly around 390 eV in r²SCAN, 390 eV in PBEsol and 570 eV in LAK. The conductance per area, G, is averaged over the electrons' energies at 300 K, with the atoms at rest, and is summed over 862 inequivalent k-points in r²SCAN, which the program refined. With G₁ and G₂ the perfect crystals' ballistic conductances, the specific resistance is 1/G − (1/G₁ + 1/G₂)/2, a formula that takes the arriving electrons' directions to be randomised. 1 fΩ m² is 10⁻¹⁵ Ω m². In r²SCAN, PBEsol and LAK we left out the program's second self-consistent run, at 300 K and on refined k-points.", "structure_found_by": "The clean boundary is flat, ordered and at 0 K. 2,451 trials on interatomic potentials, ranked by the learned potential PET-MAD, proposed its forms, at the crystal's own composition. r²SCAN relaxed the best in a periodic bicrystal, whose boundaries are about 13 Å apart, and this is the lowest that ended soundly, or the simplest that ties with it. It was then set between two perfect crystals at r²SCAN's lattice, which were held at the offset of that bicrystal's grains, and r²SCAN relaxed the 25 Å between them again, in a slab with about 7 Å or more of each.", "tests": "On 15 ordered grain boundaries in 11 conductors, 25 Å of each crystal in the slab changed the resistance by at most 0.5%. Relaxing a region about 10 Å thicker around each of those boundaries changed its resistance by at most 2%. As a second code, SIESTA with TBtrans repeated 200 of our smaller ordered boundaries in PBEsol, on the same structures and by the same formula. Of those, 95 had a guest, and 183 were drawn at random. It gave no result on 2 more. Our DFT code's whole resistance differed from SIESTA's by a median 1.3%, and by at most 20%.", "lab_check": "We found no usable measurement of the resistance of a boundary or fault in such a compound. On elemental metals' clean boundaries this method missed its lab check, as in earlier studies, since real polycrystals resisted up to several times as much.", "doubts": ["Some of these results are doubtful; see the notes after them."], "results": {"r²SCAN": {"specific_resistance_fOhm_m2": 16.6, "conductance_per_fOhm_m2": 0.0506, "perfect_crystal's_ballistic_conductance_per_fOhm_m2": {"lower grain": 0.319, "upper grain": 0.317}, "percent_of_channels_reflected": {"lower grain": 84.2, "upper grain": 84.0}, "percent_that_must_reflect_for_want_of_a_channel_at_the_same_wavevector_of_this_cell": {"lower grain": 32.0, "upper grain": 32.0}, "program's_estimate_of_the_k_sum's_error_in_the_conductance_percent": 0.9}, "PBEsol": {"specific_resistance_fOhm_m2": 16.5, "conductance_per_fOhm_m2": 0.05088, "perfect_crystal's_ballistic_conductance_per_fOhm_m2": {"lower grain": 0.32, "upper grain": 0.315}, "percent_of_channels_reflected": {"lower grain": 84.1, "upper grain": 83.8}, "percent_that_must_reflect_for_want_of_a_channel_at_the_same_wavevector_of_this_cell": {"lower grain": 32.0, "upper grain": 31.0}, "program's_estimate_of_the_k_sum's_error_in_the_conductance_percent": 0.8}, "LAK": {"specific_resistance_fOhm_m2": 15.5, "conductance_per_fOhm_m2": 0.05366, "perfect_crystal's_ballistic_conductance_per_fOhm_m2": {"lower grain": 0.323, "upper grain": 0.321}, "percent_of_channels_reflected": {"lower grain": 83.4, "upper grain": 83.3}, "percent_that_must_reflect_for_want_of_a_channel_at_the_same_wavevector_of_this_cell": {"lower grain": 31.0, "upper grain": 31.0}, "program's_estimate_of_the_k_sum's_error_in_the_conductance_percent": 0.9}}, "range_across_methods_as_percent_of_their_mean": 6.7, "resistivity_that_one_such_boundary_across_a_line_every_10_nm_would_add_uOhm_cm": {"r²SCAN": 166, "PBEsol": 165, "LAK": 155}, "copper_calculated_likewise": {"boundary": "Σ5 (210)[001] symmetric tilt boundary", "specific_resistance_fOhm_m2": {"r²SCAN": 0.142, "PBEsol": 0.14, "LAK": 0.146}, "this_boundary's_over_that": {"r²SCAN": 120, "PBEsol": 120, "LAK": 110}}, "the_boundary": {"about": "In r²SCAN, for the clean boundary in the periodic bicrystal. A bond joins unlike atoms within 2.7 Å. An atom is disturbed if its neighbours lie, as a root mean square, over a tenth of the shortest bond from their places in either grain. The grains are distorted even in their middles, so the bicrystal's two boundaries interact. ", "lattice_constants_A": [4.328, 4.328, 4.328], "energy_J_m2": 1.923, "excess_volume_A3_per_A2": 0.24, "repeat's_area_A2": 39.7, "the_boundary's_plane_is": "no mirror or glide plane", "disturbed_atoms_per_nm2": 60.4, "net_bonds_missing_per_nm2": 5.0, "shortest_distances_A": {"bicrystal": {"C–C": 1.38, "C–Ti": 2.03, "Ti–Ti": 2.92}, "bulk": {"C–C": 3.06, "C–Ti": 2.16, "Ti–Ti": 3.06}}}, "its_electrons": {"method": "r²SCAN", "percent_reflected_at_0.15_eV_below_the_Fermi_level_at_it_and_0.15_eV_above": [90, 85, 72], "least_and_most_Bader_charge_e": {"between_the_crystals": {"C": [-1.88, -1.11], "Ti": [1.57, 1.79]}, "in_the_lower_crystal": {"C": -1.79, "Ti": 1.79}}}, "structure": {"repeat_in_the_plane_A": [[3.0601, 0.0, 0.0], [0.0, 12.9827, 0.0]], "lower_crystal": {"fills_the_heights_below_A": 1.372, "vectors_A": [[-3.0601, 0.0, 0.0], [0.0, -4.3276, 0.0], [1.53, 2.1638, 1.53]], "atoms_A": [["Ti", 2.295, 11.901, 3.667], ["C", 2.295, 9.737, 6.727]]}, "atoms_between_A": [["C", 0.765, 3.245, 2.124], ["C", 0.765, 11.898, 2.135], ["C", 0.765, 7.576, 2.131], ["Ti", 0.765, 9.738, 2.136], ["Ti", 0.765, 5.413, 2.134], ["Ti", 0.765, 1.078, 2.131], ["C", 2.295, 5.414, 3.651], ["C", 2.295, 1.075, 3.656], ["C", 2.295, 9.738, 3.673], ["Ti", 2.295, 11.894, 3.66], ["Ti", 2.295, 7.579, 3.662], ["Ti", 2.295, 3.246, 3.651], ["C", 0.765, 7.582, 5.191], ["C", 0.765, 3.244, 5.167], ["C", 0.765, 11.892, 5.209], ["Ti", 0.765, 1.074, 5.167], ["Ti", 0.765, 9.737, 5.196], ["Ti", 0.765, 5.417, 5.178], ["C", 2.295, 9.744, 6.768], ["C", 2.295, 5.417, 6.692], ["C", 2.295, 1.065, 6.706], ["Ti", 2.295, 3.25, 6.678], ["Ti", 2.295, 11.889, 6.708], ["Ti", 2.295, 7.581, 6.714], ["C", 0.765, 3.231, 8.194], ["Ti", 0.765, 1.08, 8.171], ["Ti", 0.765, 5.416, 8.211], ["C", 0.765, 7.593, 8.251], ["Ti", 0.765, 9.731, 8.261], ["C", 0.765, 11.885, 8.327], ["Ti", 2.295, 3.258, 9.682], ["C", 2.295, 5.4, 9.718], ["C", 2.295, 1.035, 9.761], ["Ti", 2.295, 7.554, 9.753], ["Ti", 2.295, 11.896, 9.749], ["C", 2.295, 9.796, 9.96], ["Ti", 0.765, 1.102, 11.112], ["C", 0.765, 3.215, 11.196], ["Ti", 0.765, 5.333, 11.229], ["C", 0.765, 7.556, 11.267], ["Ti", 0.765, 9.693, 11.363], ["C", 0.765, 12.012, 11.907], ["Ti", 2.295, 3.094, 12.688], ["Ti", 2.295, 7.399, 12.677], ["C", 2.295, 5.371, 12.739], ["C", 0.765, 11.299, 13.105], ["C", 0.765, 1.551, 13.184], ["Ti", 2.295, 0.173, 13.506], ["C", 0.765, 8.127, 14.037], ["Ti", 0.765, 5.131, 14.255], ["Ti", 2.295, 10.123, 14.41], ["C", 2.295, 3.716, 14.726], ["Ti", 0.765, 2.261, 15.166], ["C", 0.765, 8.844, 15.212], ["C", 2.295, 0.777, 15.586], ["Ti", 2.295, 7.374, 15.793], ["C", 0.765, 5.933, 16.161], ["Ti", 0.765, 12.427, 16.221], ["C", 2.295, 10.962, 16.523], ["Ti", 2.295, 4.436, 16.726], ["Ti", 0.765, 9.563, 17.138], ["C", 0.765, 3.004, 17.207], ["C", 2.295, 8.081, 17.688], ["Ti", 2.295, 1.581, 17.704], ["C", 0.765, 0.113, 18.162], ["Ti", 0.765, 6.623, 18.254], ["Ti", 2.295, 11.665, 18.72], ["C", 2.295, 5.186, 18.727], ["C", 0.765, 10.242, 19.203], ["Ti", 0.765, 3.732, 19.238], ["C", 2.295, 2.282, 19.728], ["Ti", 2.295, 8.804, 19.723], ["Ti", 0.765, 0.851, 20.245], ["C", 0.765, 7.354, 20.238], ["C", 2.295, 12.388, 20.728], ["Ti", 2.295, 5.903, 20.763], ["C", 0.765, 4.457, 21.264], ["Ti", 0.765, 10.949, 21.259], ["C", 2.295, 9.513, 21.761], ["Ti", 2.295, 3.013, 21.769], ["C", 0.765, 1.568, 22.273], ["Ti", 0.765, 8.07, 22.276], ["C", 2.295, 6.626, 22.787], ["Ti", 2.295, 0.13, 22.787], ["C", 0.765, 11.672, 23.291], ["Ti", 0.765, 5.18, 23.297], ["C", 2.295, 3.736, 23.808], ["Ti", 2.295, 10.231, 23.805], ["C", 0.765, 8.79, 24.314], ["Ti", 0.765, 2.293, 24.313], ["C", 2.295, 0.851, 24.823], ["Ti", 2.295, 7.345, 24.823], ["C", 0.765, 5.903, 25.336], ["Ti", 0.765, 12.394, 25.333], ["C", 2.295, 10.953, 25.844], ["Ti", 2.295, 4.456, 25.84], ["C", 0.765, 3.017, 26.354], ["Ti", 0.765, 9.507, 26.351]], "upper_crystal": {"fills_the_heights_above_A": 26.606, "vectors_A": [[3.0601, 0.0, 0.0], [0.0, 12.9827, 0.0], [-1.53, 5.0488, 0.51]], "atoms_A": [["Ti", 0.765, 9.51, 17.171], ["C", 0.765, 7.346, 20.231]]}}, "notes_on_the_results": {"doubts": ["The bicrystal in which it was searched was distorted even in its grains' middles, so thicker grains may have another form."]}, "run_times": ["r²SCAN relaxation between two leads, in our DFT code (156 atoms): 458 s on 32 vCPUs (Intel Xeon).", "r²SCAN transmission in our DFT code (292 atoms): 199 s on one H100.", "PBEsol transmission in our DFT code (292 atoms): 253 s on one H100.", "LAK transmission in our DFT code (292 atoms): 273 s on one H100."]}